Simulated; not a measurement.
{"formula": "Mg6SnO8", "space_group": "Fm-3m", "property": "vacancy", "of": {"defect": "O vacancy", "site": ["O", "24e", 0.2391, 0, 0], "charge": 0}, "method": {"name": "r²SCAN supercell, relaxed in a fixed cell", "program": "dft", "known_error": "In 25 pure metals the vacancy's energy was 0.3 eV from the measured one on average and up to 1.1 eV off, and O's in twelve oxides 0.8 eV and up to 1.9; no alloy or metallic compound was checked, and of magnetic compounds only two oxides, whose O vacancies were 0.3 and 0.9 eV too high."}, "notes": ["It is in a supercell of 90 atoms that repeats every 10.5 Å.", "In the compound the chemical potential of O is at most its element's, and wherever it is lower, the vacancy costs less by as much.", "Only the neutral defect was calculated, though in a crystal with a gap a charged one may cost less.", "An element's sites are numbered in the order in which the structure lists them.", "The values leave out spin–orbit coupling.", "The remaining notes are on the crystal's structure and ground state.", "The gap in r²SCAN is typically 20 to 30% too narrow, by our tests."], "values": {"formation_energy_with_its_atom_put_in_its_element_eV": 5.34, "the_same_with_no_atom_moved_eV": 6.13, "element_as": "O₂ molecules", "change_of_net_moment_muB": 0.0}, "structure": {"cell": {"a": 8.537}, "sites": [["Mg", "24d", 0, 0.25, 0.25], ["Sn", "4a", 0, 0, 0], ["O", "8c", 0.25, 0.25, 0.25], ["O", "24e", 0.2391, 0, 0]], "relaxed_in": "r²SCAN", "starting_structure": "a guess, made by putting other elements into a known structure and scaling its cell"}, "ground_state": {"method": "r²SCAN", "program": "dft", "energy_above_hull_meV_per_atom": 64, "magnetic_order": "none"}, "notes_on_the_results": {"notes": ["Of the sites that DFT relaxed, the cheapest is O2.", "Relaxing moves the nearest atoms: 1 Sn by 0.31 Å inwards; 4 Mg by 0.15 Å outwards.", "The crystal's gap in r²SCAN is 4.66 eV, and the vacancy leaves 2.0 electrons in it, about 1.8 eV above the valence band.", "A learned potential (PET-OMat) gave DFT its first guess, and found no other low minimum by pushing the atoms around this vacancy. From the undistorted crystal, DFT reached the same energy. A further site was relaxed only with that potential, which puts O1 higher, though it can misrank them."]}, "run_times": {"this_property": ["The learned potential PET-OMat, relaxations of a supercell with a vacancy (89 atoms, 2 defect positions): 37 s on 16 vCPUs (AMD EPYC).", "r²SCAN relaxation in a fixed cell, 3 runs (6 k-points): from 20 s (89 atoms, 5 steps) to 24 s (90 atoms, 5 steps) on 16 vCPUs (AMD EPYC), summing to 67 s.", "r²SCAN single point, 6 runs (89 atoms): from 16 s (6 k-points) to 48 s (3×3×3 k-mesh) on 16 vCPUs (AMD EPYC), summing to 2.8 min.", "r²SCAN single point, 2 runs (15 atoms): 6 s (36 k-points) and 12 s (162 k-points) on 4 vCPUs (AMD EPYC).", "Together these used 73 vCPU-minutes.", "Its runs, timed or not, include those on the perfect crystal, but not any shared ones behind its element's energy."]}}